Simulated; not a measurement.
{"formula": "KAuO", "space_group": "I4/mmm", "property": "lattice thermal conductivity", "of": {"temperature_K": 600}, "method": {"name": "the phonons' Boltzmann equation with three-phonon, four-phonon and isotope scattering, and wave-like tunnelling between branches, on forces from r²SCAN", "program": "The DFT code, phono3py 4.13 and FourPhonon 1.3, with our own scripts for the force constants", "known_error": "In our tests near 300 K, some in PBEsol, crystals that were too anharmonic for this method or had imaginary modes came out at 0.3 to 4 times the measured value."}, "notes": ["The crystal is taken as perfectly ordered, and any mixing of its elements on one kind of site, as in a solid solution, would usually lower the conductivity, and greatly if their masses differ widely.", "Wavevectors q are in the reciprocal axes of the conventional cell.", "The values leave out spin–orbit coupling.", "The remaining notes are on the crystal's structure and ground state.", "In our tests on compounds of Rh, Ir, Pd, Pt or Au with oxygen or a halogen, the gap in r²SCAN was typically 30 to 50% narrower than HSE06's, which may itself be too wide."], "caution": "Some of these results are doubtful; see the notes after them.", "structure": {"cell": {"a": 9.723, "c": 5.499}, "sites": [["K", "8i", 0.3121, 0, 0], ["Au", "8h", 0.3468, 0.3468, 0], ["O", "8j", 0.2047, 0.5, 0]], "relaxed_in": "r²SCAN", "starting_structure": "a calculated one, made by putting other elements into a structure from the Materials Project or the Crystallography Open Database and relaxing it with the learned potential PET-OMat"}, "values": {"conductivity_W_per_m_K": null}, "ground_state": {"method": "r²SCAN", "program": "dft", "energy_above_hull_meV_per_atom": 0, "magnetic_order": "none"}, "notes_on_the_results": {"notes": ["The conductivity isn't settled, since in displacements as large as thermal motion's at 600 K the cubic forces are 31.3% of the harmonic ones, and we trust force constants of the lattice at rest only up to 30%. Its phonons' widths are on average 7.3% of their frequencies. The fitted force constants give no imaginary phonon.", "The solution itself came to 1.10 W/(m K), as a mean over directions. That and the figures below may be far off, and count as no values. In our tests, crystals that were too anharmonic mostly came out at 0.4 to 0.9 times their measured conductivities, but CuI at 4 times. The force constants were fitted to the forces in 76 randomly displaced supercells, with Born charges found by perturbation theory with r²SCAN.", "By direction, the solution came to 1.11 W/(m K) in the plane of a and b, and 1.09 along c.", "The heat capacity is 1.85 MJ/(m³ K). In displacements as large as classical thermal motion's, the cubic forces are 31% of the harmonic ones. The strongest bonds set that figure, which says little of a loosely held atom. Over all the modes, most of which carry little heat, the phonons' widths are on average 7.3% of their frequencies, and would be 4.6% without four-phonon scattering. Four-phonon collisions make 17% of the scattering of those that carry the heat.", "Half of the heat is carried by phonons below 27 cm⁻¹, and nine tenths below 76, in a spectrum that reaches 567 and whose widest gap runs from 325 to 486. Half is carried by free paths of over 17 nm, in modes that hold 0.83% of the heat capacity. Half is carried by phonons that are faster than 1.4 km/s, and half by those that live longer than 9.6 ps. These medians follow whichever modes still carry the heat, so more scattering can raise them.", "By frequency, in steps of 20 cm⁻¹ from zero, the shares of the heat are 32, 45, 12, 2, 2 and 2%, with 5% above 120. By branch, counted from the lowest at each wavevector, the first 6 carry 36, 24, 22, 4, 2 and 1%, and the other 30 together 11%.", "These are the 8 modes with the largest shares of the heat on this mesh of 550 wavevectors, each with its number of equivalent wavevectors, its frequency, speed and lifetime, and their joint share: branch 1 at q = (1/5, 0, 0), ×4, 8 cm⁻¹, 1.2 km/s, 140 ps, 5.3%; branch 3 at q = (1/5, 0, 1/11), ×8, 24 cm⁻¹, 2.7 km/s, 15 ps, 4.3%; branch 3 at q = (1/5, 0, 0), ×4, 22 cm⁻¹, 3.0 km/s, 16 ps, 3.5%; branch 2 at q = (1/5, 0, 1/11), ×8, 16 cm⁻¹, 2.0 km/s, 19 ps, 2.8%; branch 1 at q = (0, 0, 1/11), ×2, 6 cm⁻¹, 1.2 km/s, 210 ps, 2.6%; branch 2 at q = (0, 0, 1/11), ×2, 6 cm⁻¹, 1.2 km/s, 210 ps, 2.6%; branch 2 at q = (1/5, 1/5, 1/11), ×8, 19 cm⁻¹, 2.1 km/s, 16 ps, 2.5%; branch 1 at q = (2/5, 1/5, 1/11), ×16, 24 cm⁻¹, 1.8 km/s, 12 ps, 2.4%. The modes nearest Γ also stand for the longer waves that the mesh misses, so their shares, and those of the lowest frequencies, depend on the mesh. The four-phonon rates are sampled at random, so the lifetime and share of a mode that is scattered mostly that way can be far off.", "It would be 19% higher without four-phonon scattering, the same with one isotope of each element, and the same by relaxation times. Tunnelling between modes gives 16% of it, or 0.18 W/(m K), which is left out of the shares of the heat above. Our own correction for the longest sound waves, which phono3py's mesh samples poorly, gives 12% of the conductivity. In grains of 100 nm, whose walls scatter every phonon, it is 0.89 W/(m K), or 81% as much. That includes 0.18 W/(m K) of tunnelling, which was calculated again with the walls' scattering added to the modes' widths. Of the heat in those grains, tunnelling aside, half is carried below 31 cm⁻¹ and nine tenths below 87, and the lowest three branches carry 77%. With tunnelling, the conductivity within such a grain is 0.91 W/(m K) along a, 0.91 along b and 0.83 along c. Tunnelling isn't calculated again for the mean values without four-phonon scattering and with one isotope of each element, but is held at 0.18 W/(m K).", "By the fitted force constants, the lowest optical mode at Γ is 40 cm⁻¹, moving the atoms mostly along c, with 84% of its kinetic energy on Au; and the lowest mode of the waves that double the cell, at q = (1/2, 1/2, 0), is 26 cm⁻¹, moving the atoms mostly along c, with 73% of its kinetic energy on Au and 18% on K. Under 40 cm⁻¹ the fit can be off by tens of cm⁻¹, and can hide a weak instability. A mode can be low because its atoms are heavy, so these shares needn't show which atom is held most loosely.", "At 600 K its phonons are strongly damped. Heat then also shifts their frequencies, which is left out, and can change the value by a third or more.", "A separate calculation of its harmonic spectrum, by frozen waves, found no imaginary mode at its own wavevectors."]}, "run_times": {"this_property": ["Drawing of randomly displaced supercells: 1 s on 4 vCPUs (AMD EPYC).", "r²SCAN single point, 70 runs: from 7 s (48 atoms, 9 k-points) to 56 s (60 atoms, 12 k-points) on 16 vCPUs, summing to 28 min.", "r²SCAN single point, 10 runs (36 atoms): from 22 s (2×2×2 k-mesh) to 40 s (9 k-points) on 4 vCPUs (Intel Xeon), summing to 4.7 min.", "r²SCAN DFPT permittivity and Born charges with their ground state (12 atoms, 81 k-points, further k-points of its own for the field's response): 21 s on 4 vCPUs (AMD EPYC 9R45).", "phono3py and FourPhonon, phonon Boltzmann transport with three-phonon scattering and randomly sampled four-phonon processes, after a fit of force constants to given forces (12 atoms, 550 three-phonon q-points): 2.0 min on 16 vCPUs (Intel Xeon).", "Together these used 8.4 vCPU-hours."]}}